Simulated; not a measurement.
{"material": "amorphous SiO₂/largely crystalline HfO₂ with an oxide layer of 75% Rb and 25% Y", "family": "dipole layers between amorphous silica and largely crystalline hafnia", "design": {"dopant": "Rb", "codopant": "Y", "share": 25}, "added_cations_1e14_per_cm2": {"Rb": 5.44, "Y": 1.81}, "method": "Learned potentials made this structure. NEP89 quenched the two films, and PET-MAD relaxed them, and then, with every mass set to 25 u, melted the middle of the stack at 5000 K, held it at 3200 K for 4.5 ps, cooled it to 1400 K in 9 ps and then to 100 K, and relaxed it. r²SCAN at 500 eV (PAW, Γ point, dipole correction) then relaxed it for up to 12 steps, towards 0.12 eV/Å. Atoms tagged 0 stayed where the potentials put them, and those tagged 2 moved as one body. The undoped stacks' and crystalline oxides' values were calculated beforehand in the DFT code, with the same PAW files. A threshold shift is the vacuum step of a blank, which is the same stack with a layer of HfO₂, less this stack's.", "check_against_measurements": "This method missed its check: for six elements, differences between mean shifts were 0.32 V off, where 0.25 was allowed and predicting no change gives 0.44. That supports a large change's direction, and not its size. The other quantities are unchecked. No measured shift was compared for Rb. Measured with Y alone, in other stacks: −0.14 V for 0.1 nm of its oxide, and −0.22 V for 0.7 nm (Zheng et al., IEEE Transactions on Electron Devices, 2022).", "limits": "There is no silicon channel, gate metal or fixed charge, and the layer was put at the interface by hand. The potentials have no explicit long-range electrostatics. PET-MAD's energies favour large dipoles more than r²SCAN's do, so it probably exaggerates differences between layers. The slab's free faces can set its gap. The melt's height is fixed by an assumed volume for each oxide, which the added thickness mostly repeats.", "note": "This is one small glass. Its step scatters from glass to glass by 0.6 to 1.2 V, depending on the layer, so only the mean of many is a prediction. A state's shares are as the DFT code divides it among the atoms, and another division would give other shares.", "zero_of_the_shifts": "The blank only adds HfO₂ to HfO₂, which should shift nothing, yet its vacuum step lies 0.26 ± 0.05 V from that of the stack with no layer, for an unknown cause. So the zero of these shifts is unsure by about that much, and those from the blank were mostly more negative than the measured ones.", "threshold_shift_of_all_cells_V": {"mean": -1.668, "standard_error": 0.107, "cells": 122, "mean_from_the_stack_with_no_layer": -1.406}, "r2SCAN": {"vacuum_step_hafnia_less_silica_eV": -0.078, "slab_gap_eV": 3.773, "highest_filled_state_shares": {"Si": 0.0, "O": 0.95, "Hf": 0.04, "Rb": 0.0, "Y": 0.0}, "lowest_empty_state_shares": {"Si": 0.22, "O": 0.7, "Hf": 0.0, "Rb": 0.06, "Y": 0.02}, "threshold_shift_V": -1.527, "largest_force_left_eV_per_angstrom": 0.078, "dopants": {"Rb": {"effective_coordination_number": 5.9, "oxygen_bond_angstrom": 3.012, "share_of_its_oxygens_on_Si": 0.62, "share_of_its_oxygens_on_Hf": 0.47}, "Y": {"effective_coordination_number": 5.01, "oxygen_bond_angstrom": 2.22, "share_of_its_oxygens_on_Si": 0.45, "share_of_its_oxygens_on_Hf": 0.64}}, "Si_O_Si_bridges": 43, "oxygens_on_one_Si": 10, "O_O_bonds": 0}, "structure_from_the_learned_potentials": {"cell_angstrom": [10.5, 10.5, 30.0], "elements": "Si Si O O Si O O Si O Si Si Si O O O O Si Si O O O O Si O O O O O Si O Si O O O O O Si O Si O Si O O O O O O O O O Si O Si Si Si Si O Si O O O O O Si Si O O O O O O Si O Hf O Hf O O O O O O O O O Hf O Hf Hf O O O O O O Hf Hf O Hf Hf O O O O O O Hf Hf O Hf Hf Hf O O Hf O Hf O O Hf O Hf O O Hf Hf O Hf O O O O O O Hf O O O O Hf O Hf O O Rb O O Rb Rb Rb O Y Y O Rb Rb O O", "tags": "01100001000110100010110101011010010101101011100000010111000111101101010122212111112121121221121211112112222111212221222222221211222111221122111111111111111111", "positions_angstrom": [[4.136, 7.156, 6.602], [7.235, 5.534, 16.123], [7.589, 1.663, 10.834], [8.192, 3.64, 8.92], [0.783, 10.255, 6.254], [3.46, 0.611, 9.286], [5.888, 6.121, 8.82], [3.788, 6.501, 11.847], [10.328, 5.417, 8.198], [1.398, 2.364, 6.747], [1.23, 7.497, 6.173], [0.454, 4.071, 13.723], [7.702, 7.316, 11.812], [1.045, 3.868, 6.323], [1.917, 3.65, 9.668], [9.166, 0.664, 9.119], [3.33, 0.616, 7.678], [4.938, 7.411, 9.217], [6.523, 4.282, 16.92], [4.761, 0.127, 7.139], [4.823, 9.112, 13.941], [1.423, 4.638, 14.811], [5.347, 4.935, 7.798], [3.82, 0.088, 11.903], [4.253, 4.158, 8.707], [6.627, 5.748, 14.655], [7.31, 9.97, 7.355], [1.204, 6.406, 10.212], [8.989, 8.03, 11.191], [4.71, 5.647, 6.482], [8.689, 2.181, 9.754], [0.608, 2.029, 8.128], [0.932, 1.259, 5.618], [1.619, 1.292, 10.756], [3.703, 7.352, 8.16], [3.6, 5.059, 11.133], [5.804, 9.42, 7.423], [3.974, 2.558, 10.896], [9.534, 2.148, 14.051], [8.168, 1.87, 6.973], [0.94, 2.375, 9.735], [9.794, 10.191, 6.85], [8.788, 9.662, 11.352], [6.477, 10.301, 12.413], [2.339, 6.98, 12.443], [0.265, 6.257, 5.729], [1.03, 7.616, 7.802], [5.348, 8.243, 6.355], [2.071, 10.156, 7.272], [5.714, 8.797, 8.927], [7.937, 3.423, 7.346], [10.031, 2.732, 10.449], [8.584, 0.428, 7.597], [3.254, 1.089, 10.795], [3.461, 3.874, 10.078], [0.934, 6.454, 11.815], [6.418, 3.913, 7.17], [10.377, 4.962, 6.636], [2.784, 7.264, 5.745], [4.392, 7.495, 10.718], [10.316, 7.608, 12.112], [0.619, 2.372, 13.572], [4.837, 1.306, 14.039], [0.256, 6.779, 8.967], [4.962, 0.026, 13.155], [9.275, 3.775, 13.911], [2.973, 2.084, 7.049], [9.476, 7.582, 9.66], [0.846, 8.879, 5.402], [0.504, 4.991, 12.342], [8.918, 4.305, 6.392], [7.878, 0.404, 11.903], [3.61, 0.361, 24.534], [10.23, 7.359, 23.07], [6.096, 2.109, 22.77], [8.706, 5.719, 20.478], [6.094, 5.608, 22.777], [8.527, 8.908, 18.322], [6.981, 2.522, 19.655], [6.97, 5.193, 19.669], [0.35, 9.088, 19.486], [4.641, 2.05, 18.68], [0.845, 9.107, 22.778], [9.495, 6.203, 18.727], [0.842, 5.61, 22.783], [0.853, 7.138, 19.178], [9.456, 1.481, 18.645], [2.317, 2.11, 24.162], [6.203, 0.617, 19.1], [8.858, 3.858, 24.538], [8.819, 2.114, 22.574], [7.633, 0.128, 20.407], [10.118, 0.477, 20.961], [3.572, 2.116, 22.578], [5.181, 9.296, 18.913], [10.23, 3.859, 23.067], [3.425, 2.001, 20.337], [1.748, 2.354, 19.419], [5.768, 3.914, 18.746], [8.75, 2.011, 20.444], [6.095, 9.108, 22.775], [0.695, 7.338, 17.192], [9.562, 3.848, 20.838], [3.57, 9.107, 22.581], [3.608, 3.858, 24.536], [8.816, 5.608, 22.582], [2.316, 5.608, 24.167], [3.86, 9.134, 20.442], [8.858, 5.626, 16.066], [8.991, 9.067, 20.364], [2.316, 9.107, 24.165], [0.788, 0.556, 19.076], [8.859, 0.362, 24.528], [8.857, 7.359, 24.54], [7.565, 9.107, 24.163], [2.782, 7.693, 19.555], [10.233, 0.359, 23.061], [6.417, 3.858, 24.588], [3.567, 5.608, 22.58], [7.567, 2.11, 24.158], [3.607, 7.358, 24.535], [4.983, 0.36, 23.064], [6.42, 0.361, 24.588], [1.167, 3.857, 24.594], [3.498, 5.746, 20.345], [7.565, 5.608, 24.165], [2.575, 0.067, 19.987], [9.2, 7.432, 16.942], [1.17, 0.36, 24.588], [1.167, 7.361, 24.598], [6.417, 7.359, 24.59], [4.42, 3.861, 20.717], [4.863, 0.474, 20.946], [0.58, 0.125, 17.182], [4.979, 3.858, 23.063], [8.819, 9.105, 22.58], [7.663, 7.546, 20.554], [4.825, 7.31, 20.96], [0.845, 2.111, 22.775], [4.98, 7.357, 23.064], [6.97, 6.946, 16.971], [8.991, 0.134, 16.9], [4.562, 5.597, 18.638], [1.697, 5.378, 19.767], [4.315, 3.811, 14.386], [4.811, 6.325, 13.024], [9.294, 1.568, 15.504], [7.299, 4.511, 12.009], [2.966, 6.632, 15.885], [0.159, 3.85, 17.361], [8.759, 1.15, 13.03], [6.399, 7.626, 13.582], [6.221, 7.292, 18.987], [7.039, 0.56, 17.351], [0.795, 9.779, 13.803], [4.032, 0.168, 16.398], [10.16, 7.24, 20.995], [9.031, 9.0, 15.684]]}, "structure_after_r2SCAN": {"cell_angstrom": [10.5, 10.5, 30.0], "elements": "Si Si O O Si O O Si O Si Si Si O O O O Si Si O O O O Si O O O O O Si O Si O O O O O Si O Si O Si O O O O O O O O O Si O Si Si Si Si O Si O O O O O Si Si O O O O O O Si O Hf O Hf O O O O O O O O O Hf O Hf Hf O O O O O O Hf Hf O Hf Hf O O O O O O Hf Hf O Hf Hf Hf O O Hf O Hf O O Hf O Hf O O Hf Hf O Hf O O O O O O Hf O O O O Hf O Hf O O Rb O O Rb Rb Rb O Y Y O Rb Rb O O", "tags": "01100001000110100010110101011010010101101011100000010111000111101101010122212111112121121221121211112112222111212221222222221211222111221122111111111111111111", "positions_angstrom": [[4.136, 7.156, 6.602], [7.796, 5.936, 16.113], [7.588, 1.706, 10.832], [8.192, 3.64, 8.92], [0.783, 10.255, 6.254], [3.46, 0.611, 9.286], [5.888, 6.121, 8.82], [3.878, 6.472, 11.87], [10.328, 5.417, 8.198], [1.398, 2.364, 6.747], [1.23, 7.497, 6.173], [0.622, 4.197, 13.676], [7.816, 7.445, 11.761], [1.045, 3.868, 6.323], [1.919, 3.667, 9.665], [9.166, 0.664, 9.119], [3.33, 0.616, 7.678], [4.938, 7.411, 9.217], [7.137, 4.663, 16.916], [4.761, 0.127, 7.139], [4.827, 9.175, 13.935], [1.712, 4.695, 14.678], [5.347, 4.935, 7.798], [3.873, 0.149, 11.919], [4.253, 4.158, 8.707], [7.044, 6.162, 14.695], [7.31, 9.97, 7.355], [1.245, 6.456, 10.195], [9.104, 8.184, 11.184], [4.71, 5.647, 6.482], [8.694, 2.188, 9.75], [0.608, 2.029, 8.128], [0.932, 1.259, 5.618], [1.636, 1.3, 10.745], [3.703, 7.352, 8.16], [3.618, 5.072, 11.124], [5.804, 9.42, 7.423], [3.991, 2.57, 10.866], [9.744, 2.269, 13.986], [8.168, 1.87, 6.973], [0.949, 2.386, 9.739], [9.794, 10.191, 6.85], [8.864, 9.805, 11.389], [6.544, 10.367, 12.485], [2.446, 7.024, 12.434], [0.265, 6.257, 5.729], [1.03, 7.616, 7.802], [5.348, 8.243, 6.355], [2.071, 10.156, 7.272], [5.714, 8.797, 8.927], [7.937, 3.423, 7.346], [10.037, 2.742, 10.437], [8.584, 0.428, 7.597], [3.272, 1.111, 10.795], [3.465, 3.886, 10.081], [1.008, 6.597, 11.801], [6.418, 3.913, 7.17], [10.377, 4.962, 6.636], [2.784, 7.264, 5.745], [4.466, 7.487, 10.741], [10.453, 7.805, 12.07], [0.743, 2.54, 13.307], [4.887, 1.377, 14.085], [0.256, 6.779, 8.967], [4.999, 0.107, 13.185], [9.473, 3.896, 14.036], [2.973, 2.084, 7.049], [9.528, 7.66, 9.652], [0.846, 8.879, 5.402], [0.484, 5.177, 12.346], [8.918, 4.305, 6.392], [7.931, 0.517, 11.959], [4.382, 0.786, 24.553], [11.002, 7.784, 23.089], [6.868, 2.534, 22.789], [9.462, 6.122, 20.514], [6.866, 6.033, 22.796], [9.158, 9.22, 18.364], [7.738, 2.938, 19.666], [7.743, 5.601, 19.68], [1.026, 9.511, 19.414], [5.377, 2.471, 18.693], [1.617, 9.532, 22.797], [10.217, 6.579, 18.738], [1.615, 6.035, 22.802], [1.59, 7.544, 19.16], [10.184, 1.864, 18.66], [3.089, 2.535, 24.181], [6.94, 1.042, 19.122], [9.631, 4.283, 24.558], [9.592, 2.539, 22.594], [8.383, 0.546, 20.423], [10.889, 0.893, 20.976], [4.345, 2.541, 22.597], [5.932, 9.706, 18.95], [11.002, 4.284, 23.086], [4.174, 2.423, 20.358], [2.478, 2.781, 19.494], [6.488, 4.347, 18.812], [9.497, 2.424, 20.468], [6.867, 9.533, 22.794], [1.378, 7.676, 17.167], [10.322, 4.256, 20.85], [4.343, 9.532, 22.6], [4.38, 4.283, 24.556], [9.589, 6.033, 22.601], [3.088, 6.033, 24.186], [4.62, 9.556, 20.478], [9.421, 5.997, 15.963], [9.725, 9.476, 20.399], [3.088, 9.532, 24.184], [1.548, 0.979, 19.088], [9.631, 0.786, 24.548], [9.629, 7.784, 24.559], [8.337, 9.532, 24.182], [3.47, 8.128, 19.676], [11.005, 0.784, 23.081], [7.19, 4.282, 24.607], [4.34, 6.033, 22.599], [8.339, 2.535, 24.178], [4.38, 7.783, 24.554], [5.755, 0.784, 23.083], [7.192, 0.786, 24.607], [1.94, 4.282, 24.613], [4.226, 6.185, 20.368], [8.337, 6.032, 24.184], [3.383, 0.477, 19.85], [9.848, 7.731, 16.965], [1.942, 0.785, 24.607], [1.939, 7.786, 24.617], [7.189, 7.784, 24.61], [5.173, 4.283, 20.72], [5.606, 0.899, 20.974], [1.351, 0.596, 17.172], [5.751, 4.283, 23.082], [9.591, 9.53, 22.599], [8.43, 7.94, 20.641], [5.592, 7.739, 20.972], [1.617, 2.536, 22.794], [5.752, 7.782, 23.083], [7.628, 7.318, 17.001], [9.702, 0.428, 17.009], [5.312, 6.044, 18.698], [2.448, 5.792, 19.724], [4.911, 3.901, 14.81], [4.94, 6.303, 13.025], [9.831, 1.629, 15.414], [7.715, 4.675, 12.052], [3.178, 6.903, 15.398], [0.807, 4.215, 17.404], [8.744, 1.366, 13.067], [6.461, 7.771, 13.453], [6.995, 7.723, 19.051], [7.77, 0.94, 17.382], [1.414, 10.198, 14.129], [4.437, 0.292, 16.625], [10.941, 7.657, 20.992], [9.815, 9.319, 15.781]]}, "run_times": ["melt and quench of 2 cells with the learned potential PET-MAD, 64 runs (158 atoms): 3,027 to 5,849 s each on 4 vCPUs (AMD EPYC).", "r²SCAN relaxation, 123 runs (158 atoms): 144 to 1,060 s each on 16 vCPUs (AMD EPYC, Intel Xeon).", "HSE06 single point, 4 runs (158 atoms): 428 to 952 s each on 16 vCPUs (AMD EPYC, Intel Xeon)."]}